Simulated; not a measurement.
{"material": "amorphous Sn₇₉Zn₂₁ oxide", "nominal_atomic_percent": {"O": 64.16, "Sn": 28.32, "Zn": 7.53}, "how_its_cells_were_made": "The learned potential PET-MAD-S 1.6 cooled 6 melts of about 99 atoms (starting temperature 3200 to 3800 K) at 71 to 84 K/ps, with its pressure corrected to DFT's, to 45% of their starting temperature, and then to 300 K in a few ps. VASP, in r²SCAN+rVV10 without spin, then relaxed each glass's atoms and volume at 0 K. Springs kept the hot anions from pairing. So fast a quench leaves more disorder than a real glass has, and the composition may really crystallise or unmix.", "cell": "Number 4 of 6. One cell's values scatter about the glass's.", "atoms_in_the_cell": {"O": 64, "Sn": 28, "Zn": 8}, "structure": {"method": "A learned potential's quench, last relaxed in r²SCAN+rVV10 by our DFT code.", "cubic_cell_side_angstrom": 10.913, "positions_angstrom": {"O": [[6.72, 4.62, 3.42], [5.58, 10.68, 0.81], [3.79, 8.55, 0.39], [5.29, 3.34, 7.93], [3.98, 0.7, 7.17], [0.08, 5.45, 0.45], [2.32, 2.62, 6.82], [3.5, 5.34, 9.89], [7.52, 0.89, 4.39], [6.44, 6.52, 1.55], [4.13, 5.32, 3.11], [10.6, 9.67, 9.66], [10.09, 4.2, 3.54], [0.06, 2.07, 2.54], [6.61, 4.83, 10.33], [6.02, 7.97, 10.03], [5.87, 5.91, 8.06], [3.95, 7.43, 4.82], [10.6, 10.48, 3.57], [8.03, 10.56, 9.83], [6.72, 0.8, 7.04], [4.84, 3.71, 1.04], [3.13, 1.43, 2.1], [0.18, 7.23, 7.84], [0.81, 4.67, 8.97], [9.75, 8.24, 5.47], [7.47, 3.32, 5.69], [3.63, 8.12, 7.73], [1.65, 10.61, 0.87], [7.83, 8.83, 1.44], [2.05, 4.08, 3.94], [1.49, 7.37, 10.36], [10.67, 8.68, 1.46], [1.73, 1.41, 4.47], [4.56, 2.75, 4.25], [0.31, 4.5, 6.12], [9.06, 5.24, 8.95], [9.56, 2.9, 0.06], [8.66, 5.03, 1.46], [2.19, 6.8, 2.06], [0.61, 1.75, 9.29], [6.1, 6.23, 5.58], [1.14, 0.01, 7.25], [8.73, 5.79, 5.98], [1.12, 7.17, 4.87], [7.96, 7.85, 7.92], [3.02, 10.56, 9.58], [9.93, 1.8, 5.08], [7.14, 2.41, 1.92], [9.28, 2.08, 8.01], [5.16, 8.44, 2.89], [10.1, 6.83, 3.12], [8.95, 7.37, 10.56], [6.61, 9.12, 6.13], [7.55, 7.36, 3.76], [9.01, 10.57, 7.03], [1.91, 3.86, 1.3], [1.93, 9.29, 3.15], [8.88, 0.36, 1.33], [6.41, 2.11, 10.0], [5.6, 10.26, 8.81], [4.32, 10.85, 4.6], [3.74, 2.09, 9.67], [3.11, 5.43, 6.22]], "Sn": [[10.63, 6.43, 6.15], [3.46, 1.56, 5.43], [10.18, 3.4, 9.19], [4.85, 3.89, 9.86], [7.36, 6.49, 9.36], [1.35, 0.48, 2.68], [7.38, 9.81, 7.99], [1.79, 8.61, 1.06], [10.46, 3.84, 1.57], [0.44, 3.06, 4.65], [4.17, 8.96, 9.36], [7.18, 0.96, 0.49], [9.34, 9.6, 0.24], [10.63, 6.51, 9.58], [5.69, 6.54, 3.55], [10.88, 8.54, 3.73], [6.78, 4.35, 1.39], [8.38, 1.58, 6.23], [8.57, 6.99, 1.92], [10.45, 0.2, 8.34], [7.84, 7.58, 5.75], [2.57, 6.02, 4.18], [4.5, 6.73, 6.73], [5.39, 1.37, 8.43], [2.32, 1.17, 8.35], [2.13, 5.61, 0.38], [5.82, 8.64, 1.05], [3.47, 3.36, 2.55]], "Zn": [[6.14, 10.62, 5.04], [9.2, 0.88, 3.25], [3.69, 9.18, 3.98], [6.51, 4.46, 6.85], [6.49, 2.58, 3.91], [1.91, 4.44, 7.37], [8.44, 4.62, 4.42], [3.5, 0.59, 0.37]]}}, "density": {"method": "The volume that VASP's r²SCAN+rVV10 gave after the learned potential's quench.", "known_error": "It was 4% from the measured density (root mean square) in 45 oxide glasses and dense films.", "g_per_cm3": 6.22}, "thermal_conductivity": {"method": "Calculated by the harmonic theory of Allen and Feldman, in r²SCAN+rVV10 without spin, by our plane-wave PAW DFT code. That relaxed the cell's atoms again at its volume, to 0.003 eV/Å, and found its force constants by perturbation theory, at 500 eV and Γ. They were interpolated to 4×4×4 wavevectors, with the long-ranged forces of the Born charges. A mode's diffusivity sums its couplings to the others by the heat flux, and we gave that sum's delta function a Gaussian's standard deviation of 1.1 meV, which is four spacings of the lower half of the modes. The modes have Bose–Einstein statistics, and the structure is frozen at every temperature. Anharmonicity, the long free paths of sound waves, any electrons' heat and a film's interfaces are left out.", "known_error": "It usually reads low, and it failed its check on films. For about 55 bulk oxide glasses at room temperature, it gave a median 0.8 of the measured value, and 0.65 to 1.1 for eight in ten. About a quarter of those were measured as diffusivities, which we multiplied by our own heat capacities. For 19 oxide and nitride films the median was 0.8 too, but that range was 0.5 to 1.6, and it predicted the changes between one laboratory's films no better than assuming none. In–Zn and In–Ga–Zn oxides read 0.45 to 0.75, and no oxide of Hf or Zr could be checked. Other temperatures are nearly unchecked, and the cold values can be much lower still, as Si₃N₄'s was at 100 K.", "at_300_k_w_per_m_k": 0.728, "along_x_y_and_z_at_300_k_w_per_m_k": [0.729, 0.725, 0.732], "by_temperature_w_per_m_k": {"100 K": 0.392, "150 K": 0.522, "200 K": 0.615, "250 K": 0.681, "300 K": 0.728, "400 K": 0.787, "500 K": 0.819, "600 K": 0.839}}, "dielectric_response": {"method": "Perturbation theory in r²SCAN+rVV10 by our DFT code, on a shifted 2×2×2 mesh, with the ions' part from the harmonic modes at Γ. One soft mode can dominate that part in a cell.", "known_error": "These weren't themselves checked against measurements. In 356 oxide cells both constants were a median 2% above those of a method in VASP, whose static constant erred by about 25% against measured oxides. That one was 1.6 to 1.8 times too high for five of nine films with much La or Zr, and only 0.4 to 0.6 of the four highest measured constants, those of Nb₂O₅, SrTa₂O₆, LaLuO₃ and a bismuth borate.", "electronic_dielectric_constant": 4.14, "static_dielectric_constant": 12.7, "mean_born_charges_e": {"O": -2.04, "Sn": 4.02, "Zn": 2.24}}, "run_times": ["r²SCAN+rVV10 relaxation, perturbation theory with a field and Allen–Feldman sums in our DFT code (100 atoms): 453 s on 16 vCPUs (AMD EPYC)."]}